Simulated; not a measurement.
{"step": "chain-C6* → CCCC* + C2*", "abbreviations": {"chain-C6": "a chain of bare carbon atoms, C6"}, "face": "IrAl(110)", "about": "Part of a survey of atoms and small clusters of C, B, Si and P, some with N or O, which a precursor or co-reactant might leave in the thermal atomic layer deposition of IrAl on itself. The slab was cut from the crystal at rev-vdW-DF2's lattice (a = 3.006 Å), and is 6.5 Å thick, with its lowest 50% of atoms held and Al and Ir outermost. In rev-vdW-DF2 it had the lowest surface energy, by only 1 to 3%, of 8 endings of 5 low-index faces that aren't polar, each in its smallest cell, at chemical potentials midway between those of the film's equilibria with its two neighbouring solids. In rev-vdW-DF2's tests of this slab with Cl, CO and an adatom, a finer k-mesh than the energies' moved an energy of adsorption by up to 0.04 eV (2.2%), a wider cell (where the site was the same) by 0.02 eV (1.0%), and more held layers by 0.08 eV (4.1%), where the percentages are of those energies' mean size.", "method": "Plane-wave PAW DFT in our DFT code. rev-vdW-DF2 made the structures and vibrations, from starts that learned potentials proposed, and r²SCAN+rVV10, optB88-vdW and RPBE are single points on those structures. optB88-vdW is close kin to rev-vdW-DF2, so their agreement shows little, and RPBE has no dispersion, so it binds large fragments too weakly. A star marks what is adsorbed. Each fragment is alone in its cell on a clean face, where a film that grows is crowded and rough. Energies are electronic, with no zero-point energy unless they say so. The slab is Al32Ir32, with its lowest 32 atoms held, in a cell of 1.02 nm² by 22.5 Å, with a dipole correction. Its k-mesh is 2×2 shifted for structures and 3×3 for energies, which are extrapolated from a Gaussian smearing of 0.2 eV. Each energy had a search for lower electronic states. rev-vdW-DF2's also tested for a magnet, and the other methods have spin only where it found one. Wavenumbers are with the slab held still, so by the reduced mass the stretch of a bond to one of its atoms is too low, by up to about half where that atom is much the lighter. Reactants and products are each at their lowest found, and apart, from runs that aren't among those timed here. Atoms count as bonded within 1.22 times the sum of their covalent radii plus 0.1 Å, and hollows of different stacking aren't told apart.", "search": "The learned potential PET-MAD began 18 scans and 40 guesses with the bonds half made, and refined the lowest, which it also tried at 24 other places. Another learned potential climbed from 32 copies of the lowest tops. DFT tried 2 of the lowest paths, and a lower one may exist. Moves between sites and conformers are taken to be faster than the step. One calculator jumped between all these structures, which is the likely cause of any warning on its trajectory's energy.", "known_errors": ["Against 15 barriers of small molecules on Ru, Rh, Ir and NiAl, derived from measurements (three are those of functionals that match molecular beams, one of them RPBE), the mean absolute error was 0.41 eV (46% of the mean size) in rev-vdW-DF2, 0.50 (55%) in r²SCAN+rVV10, 0.35 (39%) in optB88-vdW and 0.16 (18%) in RPBE. On average rev-vdW-DF2 put the 7 from the gas 0.56 eV (77%) too low, the 5 splittings on the surface 0.29 eV (31%) too low and the 3 recombinations 0.28 eV (22%) too high. In rev-vdW-DF2, 29 differences between them of over 0.2 eV (0.87 on average) were 58% off, and 86% had the right sign. So rev-vdW-DF2 missed our pass mark (0.2 eV and 25%, with differences under 50% off and 85% right in sign). RPBE met it. Trends between faces are barely tested. No measured case had a halogen, a precursor or a large ligand, or was on Mo or a silicide.", "No measured case had B, Si, P, a bare cluster or a C–C scission, and the error in an energy of formation grows with each atom.", "A random 162 steps were searched again on PET-MAD alone, about three times as hard and from another seed. In rev-vdW-DF2 its top was over 0.1 eV lower (about 14% of a typical barrier) in 24, and that much higher in 11. Only 10 of the lower ones were converged saddles that lead to the products, and those were at most 0.5 eV lower.", "As a test of the program alone, VASP made r²SCAN+rVV10 single points on the same structures for 1099 steps of smaller fragments without spin. Its barriers differed from our DFT code's by a mean 0.004 eV (0.6% of their mean size), and by at most 0.03."], "outcome": "The top is a saddle that was converged on DFT's forces, with a negative curvature along its mode. DFT relaxations from its two sides gave the structures before and after it. Those could stop at 0.05 eV/Å, so either may be a shelf and no true minimum.", "top_above_the_reactants_eV": {"rev-vdW-DF2": 1.26, "r²SCAN+rVV10": 1.15, "optB88-vdW": 1.34, "RPBE": 1.45, "range": "0.30 eV, 23% of their mean size (0.19 eV without RPBE)"}, "reaction_energy_eV": {"rev-vdW-DF2": -0.27, "r²SCAN+rVV10": -0.6, "optB88-vdW": -0.17, "RPBE": -0.03, "range": "0.57 eV, 213% of their mean size (0.43 eV without RPBE)", "signs": "too near zero to tell"}, "rates": {"about": "By transition-state theory, at kT/h over the highest in free energy of the top and the two sides, with no tunnelling, diffusion or count of equivalent paths. Where two fragments meet, a constant is per site, and is to be multiplied by both coverages. The adsorbate's atoms vibrate harmonically on a rigid slab, with imaginary modes and those under 50 cm⁻¹ raised to that, which understates the entropy of what is loosely bound.", "°C": [200, 300, 400], "forward": {"rev-vdW-DF2_zero_point_change_to_the_top_eV": -0.05, "rev-vdW-DF2_prefactor_over_the_top_at_300_°C_per_s": "1.9e+12", "log10_rate_constant_per_s": {"rev-vdW-DF2": [-0.6, 1.7, 3.3], "r²SCAN+rVV10": [0.6, 2.6, 4.1], "optB88-vdW": [-1.5, 0.9, 2.6], "RPBE": [-2.6, 0.0, 1.8], "range": [3.2, 2.6, 2.3], "range_without_RPBE": [2.1, 1.7, 1.5]}}, "backward": {"rev-vdW-DF2_zero_point_change_to_the_top_eV": -0.04, "rev-vdW-DF2_prefactor_over_the_top_at_300_°C_per_s": "1.6e+13", "log10_rate_constant_per_s": {"rev-vdW-DF2": [-2.6, 0.2, 2.2], "r²SCAN+rVV10": [-5.0, -1.8, 0.5], "optB88-vdW": [-2.4, 0.3, 2.3], "RPBE": [-2.1, 0.6, 2.5], "range": [2.9, 2.4, 2.0], "range_without_RPBE": [2.6, 2.1, 1.8]}}}, "in_rev-vdW-DF2": {"apart": {"chain-C6*": "C to 1 Al and 2 Ir (×2); C to 1 Ir (×2)", "C2*": "C to 2 Al and 1 Ir (×2)", "CCCC*": "C to 1 Al and 2 Ir (×2); C to 1 Al and 1 Ir (×2)"}, "along_the_path": {"before": {"eV_against_the_top_on_the_structures_mesh": -0.79, "parting_C2–C3_Å": 1.4, "bonded": "C to 2 Al and 1 Ir; C to 1 Al and 1 Ir; C to 1 Ir; C to 1 Al; C to 1 Al and 2 Ir"}, "top": {"eV_against_the_top_on_the_structures_mesh": 0.0, "parting_C2–C3_Å": 1.92, "bonded": "C to 2 Al and 1 Ir (×2); C to 1 Al and 1 Ir (×2); C to 1 Al and 2 Ir"}, "after": {"eV_against_the_top_on_the_structures_mesh": -1.18, "parting_C2–C3_Å": 3.06, "bonded": "C to 2 Al and 1 Ir (×2); C to 1 Al and 1 Ir (×2); C to 1 Al and 2 Ir"}}, "at_the_top": {"bonds_to_the_slab_Å": {"C1–Ir(s)": [2.02], "C1–Al(s)": [2.11, 2.13], "C2–Ir(s)": [2.1], "C2–Al(s)": [2.13, 2.51], "C3–Ir(s)": [2.1], "C3–Al(s)": [2.25], "C5–Ir(s)": [2.31], "C5–Al(s)": [2.36], "C6–Ir(s)": [1.93, 2.34], "C6–Al(s)": [2.31]}, "own_bonds_Å": {"C1–C2": 1.34, "C2–C3": 1.92, "C3–C4": 1.3, "C4–C5": 1.34, "C5–C6": 1.32}, "bader_charge_e": -2.49, "bader_charges_e": {"C1": -0.87, "C2": -0.42, "C3": -0.27, "C4": -0.2, "C5": -0.34, "C6": -0.4}, "work_function_eV": {"clean": 5.22, "with_it": 5.2}, "d_band_centre_of_the_bonded_atoms_when_clean_eV": -1.69, "largest_move_of_a_slab_atom_Å": 0.33, "wavenumbers_cm-1": "522i 169 212 225 254 316 365 380 394 424 452 495 518 549 1006 1353 1580 1717", "structure_Å": "C1 0.00 0.00 1.07; C2 1.25 -0.44 1.24; C3 2.61 0.90 1.52; C4 2.24 2.05 1.98; C5 1.73 3.25 1.67; C6 1.88 4.52 1.30; Al(s) 1.26 1.06 -0.28; Al(s) -0.48 -1.74 -0.02; Ir(s) -1.35 0.90 -0.14; Ir(s) 2.24 -1.60 -0.20; Ir(s) 3.90 0.75 -0.14; Al(s) 3.23 3.32 -0.15; Ir(s) 0.38 3.50 -0.18; Ir(s) 2.09 5.80 -0.13"}}, "run_times": ["a search for a fragment's poses with the learned potential PET-MAD (70 atoms): 443 s on 16 vCPUs (AMD EPYC).", "a search for a step's saddles with the learned potential PET-MAD (70 atoms): 1,191 s on 16 vCPUs (Intel Xeon).", "rev-vdW-DF2 search for a saddle and its ends in our DFT code, with the learned potential PET-MAD choosing the steps, 2 runs (70 atoms): 492 to 658 s each on 16 vCPUs (Intel Xeon).", "rev-vdW-DF2 relaxation of a slab in our DFT code (64 atoms): 18 s on 16 vCPUs (AMD EPYC).", "rev-vdW-DF2 single point on a slab in our DFT code, with a search for lower electronic states, 3 runs (64 to 70 atoms): 18 to 173 s each on 16 vCPUs (AMD EPYC).", "r²SCAN+rVV10 single point on a slab in our DFT code, with a search for lower electronic states, 2 runs (64 to 70 atoms): 67 to 112 s each on 16 vCPUs (AMD EPYC).", "optB88-vdW single point on a slab in our DFT code, with a search for lower electronic states, 2 runs (64 to 70 atoms): 24 to 80 s each on 16 vCPUs (AMD EPYC, Intel Xeon).", "RPBE single point on a slab in our DFT code, with a search for lower electronic states, 2 runs (64 to 70 atoms): 18 to 64 s each on 16 vCPUs (AMD EPYC, Intel Xeon).", "searches for saddles and their ends with a learned potential, and not DFT (70 atoms): 18 s on one shared H100.", "rev-vdW-DF2 force constants of an adsorbate by finite differences in our DFT code (70 atoms): 297 s on 16 vCPUs (AMD EPYC)."]}